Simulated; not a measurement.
{"formula": "BaCuF5", "space_group": "Immm", "property": "band gap", "method": {"name": "HSE06, without phonons or spin–orbit coupling, but for the values that name the coupling", "program": "dft", "known_error": "In our one test on a compound with trivalent Cu, Ag or Au, the mixed-valent AgO, HSE06's gap was a few tenths of an eV narrower than the measured one, though it often overstates other metals' gaps between d levels."}, "notes": ["If this gap lies between the filled and the empty d levels of Cu, HSE06 may overstate it, since in pyrite it sets such levels over 1 eV farther apart than GW does (Zhang and Jiang, 2021, Front. Chem. 9, 747972).", "Coordinates of k are in the reciprocal axes of the conventional cell."], "values": {"band_gap_eV": 2.47, "gap_type": "direct", "valence_top_at": "zone-boundary point k = (0.5, 0.5, 0.5)", "conduction_bottom_at": "zone-boundary point k = (0.5, 0.5, 0.5)", "least_direct_gap_eV": 2.47, "band_gap_with_spin_orbit_eV": 2.47}, "structure": {"cell": {"a": 4.66, "b": 5.325, "c": 7.737}, "sites": [["Ba", "2a", 0, 0, 0], ["Cu", "2c", 0.5, 0.5, 0], ["F", "2d", 0.5, 0, 0.5], ["F", "8l", 0, 0.2389, 0.3419]], "relaxed_in": "r²SCAN", "starting_structure": "a calculated one from the Alexandria database"}, "ground_state": {"method": "r²SCAN", "program": "dft", "energy_above_hull_meV_per_atom": 73, "band_gap_eV": 0.39, "magnetic_order": "none"}, "notes_on_the_results": {"notes": ["The valence bands are as high at the zone-boundary point k = (0.5, 0.5, 0), to within 0.01 eV.", "Spin–orbit coupling doesn't change the gap in r²SCAN on this structure, and so is taken not to change HSE06's.", "In hindsight, the test on AgO probably shows no error of HSE06's.", "The remaining notes are on the crystal's structure and ground state.", "Another structure of this formula, one built by analogy with a form of CuMgF₅, in space group P-1, lies 49 meV per atom below the crystal."]}, "run_times": {"this_property": ["HSE06 single point with band energies (7 atoms, 180 k-points, bands at 5 k-points): 16 s on 16 vCPUs (AMD EPYC).", "r²SCAN+SOC single point with band energies (7 atoms, 144 k-points, with a search for the band edges over many further k-points): 10 s on 16 vCPUs (AMD EPYC).", "Together these used 6.9 vCPU-minutes.", "Of these, the runs added for a study of the band edges with spin–orbit coupling (methods run: r²SCAN+SOC) used 2.7 vCPU-minutes.", "A calculation may also rest on runs that weren't added for it."]}}